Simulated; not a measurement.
{"formula": "MgTa2Ir3Sb3", "space_group": "Cc", "property": "point defect", "of": {"defect": "Sn on Sb's site", "site": ["Sb", "4a", 0.2508, 0.2468, 0.2578]}, "method": {"name": "r²SCAN supercell at one k-point, searched from several starting structures in PBEsol, corrected for its size, and set against HSE06's band edges", "program": "VASP 6.6.1, with our DFT code for the band edges and the permittivity, and pydefect 0.10.1 for the correction", "known_error": "Twenty-four acceptors' levels were 0.26 eV from measured ones on average, and mostly too deep; formation energies were 0.5 eV off for Schottky and Frenkel pairs, nearly all in halides, and a like calculation of neutral oxygen vacancies was 0.8 eV off."}, "notes": ["This method can miss carriers that trap themselves on low-spin Co in its oxides, so it may miss one on Ir here, and a shallow level may in truth be deep.", "Only the nearest neighbours are listed, so longer bonds may be left out."], "caution": "The crystal's structure or ground state is in some doubt; see the notes after the results.", "values": {"host_band_gap_eV": 1.52, "stable_charges": [0, -1], "transition_levels": [{"charges": "0/-1", "above_valence_band_eV": 0.04, "below_conduction_band_eV": 1.48, "kind": "shallow acceptor"}], "formation_energy_with_fermi_level_at_valence_band_top_eV": {"0": 0.45, "-1": 0.49}, "formation_energy_with_fermi_level_in_mid_gap_eV": -0.27, "growth_for_these_energies": {"favours_the_defect": "most", "chemical_potentials_from_elements_at_0_K_eV": {"Sn": -0.13, "Sb": -0.41}, "in_equilibrium_with": ["solid TaIr₃ from the Materials Project", "solid Mg₃Sb₂ from the Materials Project", "solid IrSn₂ from the Materials Project", "solid TaIrSn (structure by analogy)"]}}, "structure": {"cell": {"a": 7.608, "b": 13.17, "c": 7.614, "beta": 109.51}, "sites": [["Mg", "4a", 0, 0.0856, 0], ["Ta", "4a", 0.0027, 0.2517, 0.5052], ["Ta", "4a", 0.0048, 0.4168, 0.0051], ["Ir", "4a", 0.3644, 0.4065, 0.1145], ["Ir", "4a", 0.3721, 0.2402, 0.6373], ["Ir", "4a", 0.3969, 0.0833, 0.1368], ["Sb", "4a", 0.2417, 0.0774, 0.7565], ["Sb", "4a", 0.2508, 0.2468, 0.2578], ["Sb", "4a", 0.2662, 0.4198, 0.7488]], "relaxed_in": "r²SCAN", "starting_structure": "a calculated one from the Open Quantum Materials Database"}, "ground_state": {"method": "r²SCAN", "program": "our DFT code", "energy_above_hull_meV_per_atom": 0, "magnetic_order": "none"}, "notes_on_the_results": {"notes": ["Charges from +1 to −1 were calculated, in a supercell of 54 atoms whose images lie 9.8 Å apart. There, at one mean-value k-point, away from Γ, VASP relaxed ten defect structures with PBEsol, and then, with r²SCAN, the best at each charge that the defect held. A relaxation stops, often at its first step in the second functional, once it is predicted to gain under 4 meV more in the first or 8 meV in the second, and that gain is counted. One that runs out of steps may have up to 50 meV left. The size correction (after Kumagai and Oba) uses a static permittivity of 22 to 23 by axis. Of three sites it is on the one that is lowest at a charge of −1, by 0.04 and 0.07 eV in PBEsol. Its other charges were started only there, and on another site its levels may differ.", "Aligned by the mean electrostatic potential, HSE06's valence-band top lies 0.27 eV below r²SCAN's, and its conduction-band bottom 0.16 eV above r²SCAN's, whose gap is 1.09 eV with the supercell's settings. These values leave out spin–orbit coupling, which narrows the ground state's gap by 0.10 eV. Unless it is said below, a deep level stays put while those edges move, so its depth changes by that edge's shift.", "The level (0/−1) is shallow: no deeper state of its hole was found by a search that began in PBEsol, and a hydrogen-like model with a calculated band mass of 1.5 free-electron masses binds it by roughly 0.04 eV.", "At a charge of −1, it has 4 Ir at 2.67 to 2.75 Å, 2 Mg at 3.05 Å and 4 Ta at 3.06 to 3.12 Å, where Sb had 4 Ir at 2.64 to 2.72 Å, 2 Mg at 3.08 Å and 4 Ta at 3.08 to 3.14 Å.", "With the Fermi level less than 1.03 eV below the conduction-band bottom its energy is below zero, so it would form until it had pushed the Fermi level back.", "The remaining notes are on the crystal's structure and ground state.", "Without spin–orbit coupling, a narrow gap in r²SCAN of a compound of Sb, Te, Hg or Tl can be too wide as well as too narrow."]}, "run_times": {"this_property": ["Our DFT code, r²SCAN single point (18 atoms, 3×3×3 k-mesh): 22 s on 4 vCPUs (Intel Xeon).", "Our DFT code, HSE06 single point with band energies (18 atoms, 36 k-points, bands at 2 k-points): 4.2 min on 16 vCPUs (Intel Xeon).", "Our DFT code, r²SCAN single point with band energies (18 atoms, 63 k-points, bands at 4 k-points): 38 s on 4 vCPUs (Intel Xeon).", "Our DFT code, r²SCAN DFPT Γ-point phonons, permittivity and Born charges with their ground state (18 atoms, 4×4×4 k-mesh, further k-points of its own for the field's response): 5.5 min on 16 vCPUs (Intel Xeon).", "pydefect, finite-size charge corrections, 9 runs: 1 to 4 s each on 4 vCPUs, summing to 20 s.", "Its runs, timed or not, include those on the perfect crystal, and any on an element, but not those behind its hull of competing phases."]}}